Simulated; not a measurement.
{"formula": "HoRu4B4", "space_group": "I4_1/acd", "property": "Bader charges", "method": {"name": "r²SCAN, with Bader's analysis of the density", "program": "our DFT code", "known_error": "In our tests on ten compounds of lanthanides with 4f in the core, our DFT code's charge on the lanthanide was 0.03 to 0.08 e higher than VASP's, and no other element's differed by more."}, "notes": ["A Bader charge is not an oxidation state: in a salt it's usually smaller, and in an alloy it also counts how the atoms share the space.", "Our own script averages the atoms' charges, and gives any maximum of the density on a bond between two like atoms of a non-metal or metalloid to those atoms.", "Electrons between the atoms, as in an electride, count as an atom's unless the density has a maximum there.", "The remaining notes are on the crystal's structure and ground state.", "Ho is calculated as trivalent, with its 4f electrons held in the core, so their moment and levels are left out. Its PAW file is pslibrary's, regenerated with an added f projector that was set by agreement with VASP."], "values": {"mean_charges_e": {"Ho": 1.72, "Ru": -0.19, "B": -0.24}, "mean_basin_volumes_Å3": {"Ho": 13.8, "Ru": 14.6, "B": 7.8}}, "structure": {"origin_choice": 2, "cell": {"a": 7.432, "c": 14.968}, "sites": [["Ho", "8b", 0, 0.25, 0.125], ["Ru", "32g", 0.1152, 0.1014, 0.4366], ["B", "32g", 0.1406, 0.0827, 0.2937]], "relaxed_in": "r²SCAN", "starting_structure": "a calculated one from the Materials Project"}, "ground_state": {"method": "r²SCAN", "program": "our DFT code", "energy_above_hull_meV_per_atom": 0, "magnetic_order_without_4f_moments": "none"}, "run_times": {"this_property": ["Our DFT code, r²SCAN single point with Bader charges (36 atoms, 245 k-points): 41 s on 16 vCPUs (AMD EPYC)."]}}